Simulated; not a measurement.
{"property": "core-level binding energies and their shifts (XPS)", "surface": "Mo(110), with half a layer of O in threefold hollows (2×1)", "species": "PhSH (benzenethiol), adsorbed whole. Its S is bonded to 1 Mo of the surface.", "structure_from": "r²SCAN+rVV10 in our DFT code relaxed it, after a search with a learned potential. It's the lowest structure found in which the adsorbate stays whole, and its reactions, which may lead lower, weren't searched for. In that functional it lies at -1.39 eV from the clean slab and the free adsorbate.", "series": ["Core levels after adsorption of H2S and the thiols, RSH, on Mo(110), with half a layer of O in threefold hollows (2×1), changing the group R", "Core levels after adsorption of substituted benzenes on Mo(110), with half a layer of O in threefold hollows (2×1), changing the substituent", "Core levels after adsorption of PhSH on metals with adsorbed O, changing the metal, with its usual cover of O", "Core levels after adsorption of PhSH on the metals, nitrides and oxides that meet in selective deposition, changing the surface"], "slab": "The slab was cut from the bulk crystal, with 4 atomic layers. The lowest 2 are held at the bulk's places. Here its cell has 64 Mo, 8 O, S, 6 C and 6 H in all, on 1.12 nm², which makes 0.89 of the added species per nm². The pattern of O is borrowed from W(110).", "definition": "A binding energy is the energy that takes one electron out of that atom's core shell, with the other electrons relaxed and the nuclei held, as in the main line of an X-ray photoelectron spectrum (XPS). It counts from the Fermi level. For a shift from a gas, the clean face's work function is added. A shift is this line less the other, so that a positive one is a higher binding energy. Its initial-state part is the change in the depth of the shell's Kohn–Sham level without a hole, and its final-state part is the rest, which is negative where the hole is better screened. Satellites, multiplets and vibrations are left out.", "method": "Plane-wave PAW DFT in VASP 6.6.1, in r²SCAN, RPBE and PBEsol, all on that one structure, with a cutoff of 450 eV, real-space projectors, Gaussian smearing of 0.15 eV, a Γ-centred 3×3 mesh, and the Coulomb kernel cut off across the vacuum. The PAW files are Mo_sv, O, S_GW, C and H. Each energy is the difference of two self-consistent total energies, with and without the hole (ΔSCF). The hole is spherical and has no spin, and the rest of the core is frozen. The runs have no spin. The electron goes to the Fermi level. Our own classical correction, for a charge and its mirror image with the calculated dipole, takes out the repulsion of the hole's periodic images. Charges are Bader's, from critic2, and count the hole's own. They're only a rough guide to a shift, since a hole makes its atom's basin swell, and the border between two atoms of one element moves easily. So a species' gain of Bader electrons overstates what the hole draws from the slab, most of all where its atom is bonded to the surface. A bond here is a distance within about 0.4 Å of the sum of two covalent radii.", "scale": "The calculation gives only differences, so each functional is made to match one measured line of each element, which no shift depends on: S 2p3/2 at 170.2 eV in H2S gas (as given by Jolly, 1980); C 1s at 290.84 eV in CH4 gas (as given by Wang and Chong, 2025); Mo 3d5/2 at 227.9 eV from the Fermi level in molybdenum (as given by the X-Ray Data Booklet).", "known_errors": "Our lab check was on faces of metals, clean and with atoms or small molecules. r²SCAN missed 19 measured shifts of the substrate's own top atoms by 0.07 eV on average, or 20% of their mean size (RPBE by 0.06 eV and PBEsol by 0.06 eV), and by 0.1 at most, and had the right sign in 15 of the 15 of 0.2 eV or more. It missed 34 binding energies by 0.20 eV on average, or 0.05% (RPBE by 0.26 eV and PBEsol by 0.27 eV), and by 0.7 at most. In a change of those from one species or surface to another it missed by 0.29 eV, or 23% of the changes' mean size. That met our own marks. It had no case like this one, with such a species on this sort of substrate, so these values' errors may be larger. On the molecules by which we chose the PAW files, r²SCAN's shifts differed on average from those of all-electron PySCF, whose whole core relaxes, by 0.29 eV for S (6%; 6 molecules; 0.05 eV in the final-state part alone), 0.05 eV for C (1%; 10 molecules; 0.03 eV in the final-state part alone) and 0.17 eV for Mo (3%; 4 molecules; 0.04 eV in the final-state part alone). In tests on Al, Cu or Ru, a line moved by 0.02 eV on average and 0.07 at most with the holes twice as far apart, at the same coverage (6 holes, in PBEsol); by 0.01 eV on average and 0.02 at most with a finer k-mesh (6 holes, in PBEsol); by 0.04 eV on average and 0.14 at most with a cutoff of 600 eV and exact projectors (6 holes, in r²SCAN). At the top of a tall species the holes' distance moved one by 0.11 eV. No thicker slab of a metal was tested. No shift of a surface species from a free molecule was checked against measurements, and such a one also has the error of the face's vacuum level. The lines are for this coverage, and include the field of the species in the other cells. In three PBEsol tests outside metals, a quarter of the coverage moved a line by 0.14 to 0.37 eV, or 14 to 27% of the species' change to the vacuum level. A line also depends on its structure: bonds 0.02 Å shorter moved one molecule's Hf 4f by 0.22 eV.", "substrate": {"about": "Its own lines are of a hole in a supercell of 64 atoms of the bulk crystal, at the slab's calculated lattice. The scales' crystals have lattices of their own, so even a pure metal's line can differ a little from the one that sets its scale.", "binding_energy_eV": {"Mo 3d5/2": {"r²SCAN": 227.9, "RPBE": 227.9, "PBEsol": 227.9}}, "clean_face's_work_function_eV": {"r²SCAN": 5.09, "RPBE": 4.9, "PBEsol": 5.16}, "work_function_with_the_species_in_r²SCAN_eV": 4.23}, "lines": [{"line": "S 2p3/2", "atom": "S1", "which_is": "S in PhSH, bonded to H and C, and to Mo of the surface", "atoms_like_it_with_itself": 1, "bond_lengths_ang": {"H": [1.35], "C": [1.78], "surface Mo": [2.63]}, "height_over_the_clean_face's_outermost_heavy_atom_ang": 1.5, "binding_energy_eV": {"r²SCAN": 163.92, "RPBE": 163.9, "PBEsol": 163.87}, "shifts": [{"from": "free PhSH's S bonded to H and C", "eV": {"r²SCAN": -0.39, "RPBE": -0.55, "PBEsol": -0.41}, "initial-state_part_in_r²SCAN_eV": 2.2, "final-state_part_in_r²SCAN_eV": -2.59}], "in_r²SCAN": {"bader_charge_without_and_with_the_hole_e": [0.0, -0.14], "species'_gain_of_bader_electrons_with_the_hole": 0.56, "correction_for_the_hole's_images_already_included_eV": -0.03}}, {"line": "C 1s", "atom": "C2", "which_is": "C in PhSH, bonded to 2 C and S", "atoms_like_it_with_itself": 1, "bond_lengths_ang": {"C": [1.39, 1.4], "S": [1.78]}, "height_over_the_clean_face's_outermost_heavy_atom_ang": 2.1, "binding_energy_eV": {"r²SCAN": 285.11, "RPBE": 285.03, "PBEsol": 285.13}, "shifts": [{"from": "free PhSH's C bonded to 2 C and S", "eV": {"r²SCAN": -0.95, "RPBE": -1.08, "PBEsol": -0.97}, "initial-state_part_in_r²SCAN_eV": 1.26, "final-state_part_in_r²SCAN_eV": -2.21}], "in_r²SCAN": {"bader_charge_without_and_with_the_hole_e": [-0.26, -1.25], "species'_gain_of_bader_electrons_with_the_hole": 0.66, "correction_for_the_hole's_images_already_included_eV": -0.03}}, {"line": "C 1s", "atom": "C3", "which_is": "C in PhSH, bonded to H and 2 C", "atoms_like_it_with_itself": 5, "bond_lengths_ang": {"H": [1.08], "C": [1.39, 1.39]}, "height_over_the_clean_face's_outermost_heavy_atom_ang": 2.5, "binding_energy_eV": {"r²SCAN": 284.44, "RPBE": 284.38, "PBEsol": 284.43}, "shifts": [{"from": "free PhSH's C bonded to H and 2 C (the one at 290.37 eV in r²SCAN, 1.39 and 1.39 Å from its heavy neighbours)", "eV": {"r²SCAN": -0.83, "RPBE": -0.97, "PBEsol": -0.85}, "initial-state_part_in_r²SCAN_eV": 1.18, "final-state_part_in_r²SCAN_eV": -2.01}], "in_r²SCAN": {"bader_charge_without_and_with_the_hole_e": [-0.02, -1.25], "species'_gain_of_bader_electrons_with_the_hole": 0.62, "range_of_the_like_atoms'_initial-state_shifts_from_this_one_eV": [-0.1, 0.17], "correction_for_the_hole's_images_already_included_eV": -0.05}}, {"line": "Mo 3d5/2", "atom": "Mo4", "which_is": "surface Mo bonded to O and 10 Mo, and to S of the species", "atoms_like_it_with_itself": 1, "bond_lengths_ang": {"O": [2.1], "Mo": "2.60 to 3.24", "species S": [2.63]}, "height_over_the_clean_face's_outermost_heavy_atom_ang": -1.1, "binding_energy_eV": {"r²SCAN": 228.08, "RPBE": 228.04, "PBEsol": 228.04}, "shifts": [{"from": "the substrate's own line", "eV": {"r²SCAN": 0.19, "RPBE": 0.14, "PBEsol": 0.15}, "initial-state_part_in_r²SCAN_eV": 0.34, "final-state_part_in_r²SCAN_eV": -0.15}], "in_r²SCAN": {"bader_charge_without_and_with_the_hole_e": [0.45, 0.01], "correction_for_the_hole's_images_already_included_eV": 0.0}}], "agreement_of_the_functionals": {"shifts_whose_sign_they_agree_on": 4, "shifts_whose_sign_they_disagree_on": 0, "their_mean_span": "0.12 eV, or 20% of the shifts' mean size"}, "clean_face's_top_atoms'_binding_energies_in_r²SCAN_eV": ["Mo bonded to 2 O and 10 Mo, 1.1 Å deep: 228.29", "Mo bonded to O and 10 Mo, 1.2 Å deep: 228.05", "Mo bonded to 14 Mo, 3.4 Å deep: 228.01"], "structure": {"about": "In Å, with z along the outward normal. The atoms with lines are numbered, and the rest of the species and the slab's nearest atoms follow.", "cell_ang": [[10.891, 0.0, 0.0], [-3.63, 10.268, 0.0], [0.0, 0.0, 22.0]], "atoms": ["S1 0.00 0.00 0.00", "C2 -0.06 1.66 0.64", "C3 -1.19 3.76 0.99", "Mo4 0.76 0.06 -2.52", "C -1.23 2.43 0.56", "C -0.01 4.30 1.48", "C 1.13 3.52 1.58", "C 1.11 2.19 1.16", "H -1.31 -0.30 0.10", "H -2.15 2.00 0.20", "H -2.09 4.35 0.93", "H 0.01 5.34 1.79", "H 2.05 3.94 1.97", "H 2.00 1.58 1.21", "O 2.30 0.97 -1.42", "O -3.25 0.91 -1.46", "O -2.35 -1.66 -1.46", "Mo -1.84 -0.01 -2.61", "Mo 1.69 -2.47 -2.64", "Mo -0.02 -1.25 -4.83", "Mo -0.12 2.68 -2.66", "Mo 1.80 1.32 -4.79", "Mo 3.63 -0.01 -2.58", "Mo -2.73 2.56 -2.59", "O 1.32 3.51 -1.49", "O -4.14 3.49 -1.45", "O 3.11 -1.64 -1.45", "Mo -0.92 1.31 -4.83", "Mo -0.92 -2.59 -2.59", "Mo 2.73 2.55 -2.60", "Mo 2.69 -1.24 -4.78", "O 4.01 -4.20 -1.46"]}, "run_times": ["the ground state of a slab in VASP, in PBEsol and then RPBE and then r²SCAN (85 atoms): 2,614 s on 16 vCPUs (Intel Xeon).", "a core hole of a slab in VASP, in PBEsol and then RPBE and then r²SCAN, 4 runs (85 atoms): 2,456 to 4,487 s each on 16 vCPUs (AMD EPYC, Intel Xeon)."]}